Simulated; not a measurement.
{"formula": "Li4RhO4", "space_group": "P-1", "property": "orbital make-up of the electronic states", "method": {"name": "r²SCAN, with Löwdin's projections of the states", "program": "our DFT code", "known_error": "In our tests on 61 crystals, our DFT code and VASP agreed within 0.05 eV on a centre and 1 point on a share nine times in ten, but another choice of orbitals often changes a share by 10 to 60% of itself, and typically moves a centre by 0.1 eV, or by 0.3 for an early metal's d and 0.7 for a metal's p."}, "notes": ["Our DFT code projects the states on free atoms' orbitals, made orthogonal by Löwdin's method, and our own script averages over energy, so counts and shares are approximate.", "A shell's centre is the mean energy of the middle 80% of its filled states, over all its element's atoms, and its marks are the means around their 10% and 90% points. Its count includes its share of the bonds, so a formally empty shell has one too.", "What a shell has below the lowest energy that is counted, as in the 2s bands of N, O and F, is left out, so its count can be short.", "Energies are from the valence-band top, and states are counted down to −12 eV. A shell may have gaps between its marks, so its centre is a mean and needn't be a level. Weight in a distant band can pull a mark far out, and the centre too.", "The shares of the highest filled and the lowest empty state are means over any states that are degenerate with them. Those within 0.3 eV can differ, since a flatter band nearby can outweigh that state.", "The rest of the states lies in shells that aren't named, such as most elements' outer s, or in no orbital, as between the atoms. Most metals' empty p shells aren't projected on, so their neighbours' counts and shares take in part of that weight.", "The remaining notes are on the crystal's structure and ground state.", "r²SCAN can choose the wrong magnetic order, or give one to a crystal that really has none."], "caution": "The crystal's structure or ground state is in some doubt; see the notes after the results.", "structure": {"cell": {"a": 3.068, "b": 5.012, "c": 6.201, "alpha": 80.95, "beta": 75.92, "gamma": 89.22}, "sites": [["Li", "2i", 0.3115, 0.9038, 0.3838], ["Li", "2i", 0.3972, 0.3684, 0.1925], ["Rh", "1a", 0, 0, 0], ["O", "2i", 0.1483, 0.8575, 0.7047], ["O", "2i", 0.441, 0.7528, 0.1099]], "relaxed_in": "r²SCAN", "starting_structure": "a calculated one from the Alexandria database"}, "values": {"filled_shells": {"Rh 4d": {"electrons_per_atom": 7.0, "centre_eV": -3.37, "lower_mark_eV": -6.0, "upper_mark_eV": -0.4}, "O 2p": {"electrons_per_atom": 5.2, "centre_eV": -3.26, "lower_mark_eV": -5.6, "upper_mark_eV": -1.3}}, "shares_within_0.3_eV_of_the_valence_band_top_percent": {"Rh 4d": 53, "O 2p": 44, "the rest": 3}, "shares_within_0.3_eV_of_the_conduction_band_bottom_percent": {"Rh 4d": 59, "O 2p": 37, "the rest": 4}, "shares_of_the_highest_filled_state_percent": {"O 2p": 53, "Rh 4d": 46, "the rest": 1}, "shares_of_the_lowest_empty_state_percent": {"Rh 4d": 63, "O 2p": 33, "the rest": 5}, "other_spins_edge_below_the_valence_band_top_eV": 0.28, "other_spins_edge_above_the_conduction_band_bottom_eV": 1.97, "top_and_bottom_have_opposite_spins": false}, "ground_state": {"method": "r²SCAN", "program": "our DFT code", "energy_above_hull_meV_per_atom": 0, "magnetic_order": "ferromagnetic", "kind_of_order_is_decided_in_this_method": false}, "notes_on_the_results": {"notes": ["The remaining notes are on the crystal's structure and ground state.", "The crystal's relaxation began in space group C2/m with 9 atoms in the primitive cell, and didn't keep that symmetry.", "The magnetic order is undecided, since an order that lay near or below parallel spins in rougher runs has no final run on this structure.", "Without a U, the gap in r²SCAN of a compound with moments on an open d shell can be several times too narrow.", "The ground state leaves out spin–orbit coupling, which is strong on Rh, and can change or remove the moments, and with them the order and any gap."]}, "run_times": {"this_property": ["Our DFT code, r²SCAN single point with density of states (36 atoms, 80 k-points, 560-point k-mesh for the density of states, spin-polarised): 5.9 min on 16 vCPUs (Intel Xeon)."]}}